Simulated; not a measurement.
{"formula": "TaNb2Te4Se2", "space_group": "P3m1", "property": "relaxed structure and formation energy", "method": {"name": "r²SCAN+rVV10", "program": "dft", "known_error": "On layered crystals in our tests, it missed measured formation enthalpies by 0.08 eV per atom and volumes by 1.9% on average. Its competing phases and elements may have used any of our builds. Put on one zero, their energies agreed within 0.13 meV per atom in nine of ten, but about one magnetic run in fifty ended in another state."}, "notes": ["A learned potential took the relaxation's first steps, and DFT finished it. No distortion of lower symmetry was looked for, except any that an order of spins or orbitals brings, so the crystal may be unstable against one.", "The values with spin–orbit coupling rest on a further run, with no atom moved and the spins started along c. All the others leave it out.", "The hull is built from a list of measured and predicted phases of these elements, in the same method. Most of those were relaxed by a learned potential and then loosely by DFT, which in a few left the potential's cell as it was.", "In our tests the cohesive energies of 22 transition metals missed by 0.4 eV per atom on average, and a compound carries its elements' errors in proportion.", "The states at the Fermi level are averaged over about 0.1 eV.", "A label such as Nb1 counts that element's sites, in the structure's order.", "The formation energy is relative to bcc Ta, bcc Nb, trigonal Te and trigonal Se.", "Our list of phases has no other structure of this formula, so none was compared.", "r²SCAN+rVV10 can give a metal moments that are too large, or that the real one lacks, and can choose the wrong order."], "caution": "Some of these results are doubtful; see the notes after them.", "structure": {"cell": {"a": 3.603, "c": 21.283}, "sites": [["Ta", "1a", 0, 0, 0], ["Nb", "1a", 0, 0, 0.3474], ["Nb", "1b", "1/3", "2/3", 0.6815], ["Te", "1a", 0, 0, 0.5941], ["Te", "1a", 0, 0, 0.769], ["Te", "1b", "1/3", "2/3", 0.2598], ["Te", "1b", "1/3", "2/3", 0.4347], ["Se", "1b", "1/3", "2/3", 0.0762], ["Se", "1b", "1/3", "2/3", 0.9237]], "relaxed_in": "r²SCAN+rVV10", "before_relaxation": {"source": "a calculated one from the Alexandria database", "space_group": "P3m1", "cell": {"a": 3.587, "c": 22.34}, "sites": [["Ta", "1a", 0, 0, 0], ["Nb", "1a", 0, 0, 0.3488], ["Nb", "1b", "1/3", "2/3", 0.6779], ["Te", "1a", 0, 0, 0.5933], ["Te", "1a", 0, 0, 0.7631], ["Te", "1b", "1/3", "2/3", 0.2636], ["Te", "1b", "1/3", "2/3", 0.4334], ["Se", "1b", "1/3", "2/3", 0.0735], ["Se", "1b", "1/3", "2/3", 0.9265]]}}, "values": {"formation_energy_eV_per_atom": -0.637, "energy_above_hull_meV_per_atom": 40, "cohesive_energy_eV_per_atom": 4.78, "band_gap_eV": 0.0, "states_at_fermi_level_per_eV_per_atom": 0.36, "unenhanced_sommerfeld_coefficient_mJ_per_K2_per_mol_of_atoms": 0.84, "density_g_per_cm3": 7.18, "volume_Å3_per_atom": 26.59, "magnetic_order": "antiferromagnetic", "kind_of_order_is_decided_in_this_method": false, "net_moment_μB_per_formula_unit": 0.0, "formation_energy_with_spin_orbit_eV_per_atom": -0.633, "band_gap_with_spin_orbit_eV": 0.0, "states_at_fermi_level_with_spin_orbit_per_eV_per_atom": 0.39, "dimensions_of_bonding": 2, "is_polar": true, "nearest_neighbours_Å": {"Ta–Se": 2.64, "Nb–Te": 2.79}, "neighbours": {"Ta": "6 Se at 2.64 Å and 6 Ta at 3.60 Å [TaSe₆ trigonal prism]", "Nb1 and Nb2": "6 Te at 2.79 Å [NbTe₆ trigonal prism]", "Te1, Te2, Te3 and Te4": "3 Nb at 2.79 Å", "Se1 and Se2": "3 Ta at 2.64 Å"}, "shortest_distances_of_other_pairs_Å": {"Nb–Nb": 3.6}, "lowest_mixture_of_other_formulas": [{"formula": "NbTe2", "space_group": "C2/m", "share_of_atoms": 0.667, "formation_energy_eV_per_atom": -0.547, "structure_is_from": "the Materials Project"}, {"formula": "TaSe2", "space_group": "P6_3/mmc", "share_of_atoms": 0.333, "formation_energy_eV_per_atom": -0.938, "structure_is_from": "the Materials Project"}], "energy_above_that_mixture_meV_per_atom": 40}, "notes_on_the_results": {"notes": ["Through its 6 Se, Ta shares edges with 6 Ta. Through its 6 Te, each Nb shares edges with 6 Nb.", "The strongest bonds, judged by their lengths, form layers, and the shortest contact between those is Te–Se at 3.89 Å.", "The magnetic order is undecided, since the lowest states are too close to rank with confidence."]}, "run_times": {"relaxation_and_ground_state": ["The learned potential PET-MAD, first guess at the structure, which DFT may not use (9 atoms): 11 s on 4 vCPUs (Intel Xeon).", "r²SCAN+rVV10 single point, 2 runs (9 atoms): 16 s (242 k-points, light settings) and 22 s (98 k-points, spin-polarised) on 4 vCPUs (AMD EPYC).", "r²SCAN+rVV10 single point, 18 runs (spin-polarised, light settings): from 8 s (9 atoms, 242 k-points) to 86 s (36 atoms, 72 k-points) on 16 vCPUs (AMD EPYC), summing to 7.5 min.", "r²SCAN+rVV10 relaxation, 5 runs (spin-polarised): from 28 s (9 atoms, 200 k-points, 7 steps) to 61 s (18 atoms, 225 k-points, 5 steps) on 16 vCPUs (AMD EPYC), summing to 3.1 min.", "r²SCAN+rVV10 single point with band energies (18 atoms, 225 k-points, bands at 68 k-points, spin-polarised): 67 s on 16 vCPUs (AMD EPYC).", "r²SCAN+rVV10 single point with density of states (18 atoms, 64 k-points, 512-point k-mesh for the density of states, spin-polarised): 42 s on 16 vCPUs (AMD EPYC).", "r²SCAN+rVV10+SOC single point with density of states (18 atoms, 64 k-points, 512-point k-mesh for the density of states): 86 s on 16 vCPUs (AMD EPYC).", "Together these used 3.7 vCPU-hours."]}}